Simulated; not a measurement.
{"film": "amorphous In–Ga–Zn oxide (In:Ga:Zn = 2:3:1)", "defect": "an oxygen vacancy", "method": "Plane-wave PAW DFT in VASP 6.6.1, with the potentials In_d, Ga_d_GW, Zn, O and H, at 450 eV, in a periodic amorphous cell of about 72 metal atoms, made self-consistent at the one k-point (¼, ¼, ¼). Each run begins with a rough one in PBEsol, which in a charged cell gives a BRMIX warning, as it starts from neutral atoms. Every run is a single point at a structure that r²SCAN relaxed in our DFT code, in a cell that a learned potential had quenched. A defect's structure is a minimum from a search about one site. It needn't be the lowest there, nor its charge the stable one. The cell has one defect for about 100 O, and a uniform background cancels any charge. Its O are matched to the perfect film's by the least movement, which also names any vacant site, and a distance from the defect is from the nearest of that site and its H. r²SCAN and LAK are meta-GGAs, and HSE06 is a screened hybrid. A shift is a core electron's binding energy, as XPS sees it, less its element's mean in the perfect cell. An initial-state shift has no hole, and is that of the depth of r²SCAN's 1s level, for the metals too. A shift with the hole comes from the cost in total energy of taking an electron from one atom's O 1s, In 3d, Ga 2p or Zn 2p shell and out of the cell, while the valence electrons relax, without spin, and the atoms and the other core electrons are held. That cost less the 1s level's depth is set against its mean over eight O, or two atoms of that metal, drawn at random from the perfect cell, and the difference is added to the initial-state shift. A defect's cell is aligned with the perfect one on the levels of the half of the atoms that lie furthest from the defect. The atoms described are any hydroxyl's O, the nearest metal to any H on metal and, where electrons are trapped, the nearby metal or pair of metals whose spheres gain most s electrons in r²SCAN. Beside an H, those must also match the metals that hold the electrons in our DFT code. If that leaves no O or no metal, the most changed one is added, which is that within 4 Å whose 1s level the defect moves most, up or down. In, Ga and Zn count as bonded to O within 2.65, 2.35 and 2.5 Å, and to H within 2.45, 2.2 and 2.25, and H to O within 1.3.", "film's_making": "The film is modelled by 8 cubic, periodic and stoichiometric cells of 174 atoms, with no surface and no hydrogen of their own. A learned potential cooled each from a melt, at 10 K/ps from 1,900 to 700 K, at no pressure. r²SCAN relaxed the cells to zero pressure, though a cube keeps a shear stress of about 1 GPa, and aged them: it put a vacancy (neutral, and +2) or a proton at each O, or a hydride beside each metal atom, relaxed, undid that and relaxed again, and kept any form that was over 0.04 eV lower with no O–O or metal–metal bond. A wider search can still find lower ones. A sputtered or ALD film isn't made so, and its structure may differ.", "known_errors": "An initial-state shift can have the wrong sign beside a defect: in our first 450 or so defects, r²SCAN's hole added 0.4 to 1.0 eV at a hydroxyl, and took 0.3 to 1.0 eV from a metal with trapped electrons, 0.2 ± 0.1 from a hydride's metal and 0.1 ± 0.2 from an O beside a vacancy. Beside a charged defect that was alone, with no free carriers, the shifts would be roughly 0.2 eV higher for each positive charge and lower for each negative one, which can be 100% of them, and that isn't added. The few drawn atoms leave the zero of the shifts with a hole unsure by about 0.04 eV, or 8% of a shift of 0.5 eV. In five defects' cells, a cutoff of 600 eV or four k-points moved r²SCAN's shifts by at most 0.01 eV, or 2% of their mean size. Between gases, such shifts were within about 5% of those of PySCF with all electrons, though each metal had only two or three gases. No larger cell was tried, and no second code has repeated a film.", "lab_check": "Against hydroxyls' measured O 1s shifts in eight crystalline hydroxides and oxyhydroxides, r²SCAN's were 14% (0.16 eV) off on average, mostly too small, which passes our bar of 25%. LAK's and HSE06's were 12% off. In amorphous InGaZnO₄, ZnGa₂O₄ and ZnAl₂O₄, seven separations of O 1s from a metal's line, less the same in that metal's own oxide, were 92% (0.23 eV) off in r²SCAN, which misses that bar, though the sources themselves scatter by 0.1 to 0.3 eV. The shifts of metal–metal bonds in GaSe and InSe had the right sign and were 33% too small, but are too few for a test. No shift at a vacancy or a hydride was checked.", "series": "XPS shifts: oxygen vacancies in amorphous In–Ga–Zn oxide (In:Ga:Zn = 2:3:1)", "cell": {"name": "cell 4, site 146", "atoms_with_no_defect": "In24 Ga36 Zn12 O102", "side_Å": 13.04, "film's_density_g/cm³": 5.81}, "charge": "+2", "metals_about_the_vacant_site_in_the_perfect_film": "In2Zn2", "atoms_within_4_Å_of_the_defect_or_described_below,_by_their_numbers_in_this_cell,_xyz_in_Å": "the vacant site: 0.00 0.00 0.00; O 137: 0.58 -0.16 1.41; In 6: 1.44 -1.09 -0.29; Zn 67: -1.38 -0.01 1.45; O 146: 0.63 -0.54 -2.08; Zn 66: -1.12 0.14 -1.96; O 140: -1.20 1.99 -1.69; In 15: 0.92 1.92 2.10; O 128: -3.02 0.00 0.56; O 93: 0.90 -2.83 0.92; O 90: -1.44 -1.90 2.13; O 135: -1.04 1.51 2.64; O 99: 2.16 2.33 0.54; Ga 55: 0.50 -1.74 2.75; O 159: -2.34 -1.41 -2.02; O 138: 3.37 -0.45 0.54; O 145: 2.76 -2.18 -1.54; Zn 68: -3.51 -1.73 -0.23; O 74: -0.05 -3.31 -2.15", "about_this_form": ["A wider search in r²SCAN has since found a lower form at this site and charge."], "atoms": [{"line": "O 1s of atom 145", "is": "the most changed O within 4 Å", "neighbours_(and_how_many_O_each_metal_has)": "Ga at 1.87 Å (6 O), In at 2.08 Å (6 O), In at 2.12 Å (5 O)", "from_the_defect_Å": 3.84, "in_the_perfect_film": "Ga at 1.91 Å (5 O), In at 2.05 Å (5 O), In at 2.05 Å (5 O)", "moved_from_there_Å": 0.29, "initial-state_shift_in_r²SCAN_eV": -0.66, "of_which_the_change_from_the_perfect_film_eV": -0.65, "shift_with_the_hole_eV": {"r²SCAN": -0.71, "LAK": -0.71, "HSE06": -0.73}}, {"line": "In 3d of atom 6", "is": "the most changed metal within 4 Å", "neighbours": "O at 2.04, 2.12, 2.12, 2.19 and 2.19 Å; nearest metal Ga at 3.17 Å", "from_the_defect_Å": 1.83, "in_the_perfect_film": "O at 2.05, 2.06, 2.12, 2.19 and 2.41 Å; nearest metal Zn at 2.91 Å", "moved_from_there_Å": 0.88, "initial-state_shift_in_r²SCAN_eV": -0.28, "of_which_the_change_from_the_perfect_film_eV": -0.58, "shift_with_the_hole_eV": {"r²SCAN": -0.25, "LAK": -0.27, "HSE06": -0.26}}], "other_atoms_within_4_Å": {"columns": "the atom (and its neighbours), its distance from the defect in Å, its initial-state shift in r²SCAN, and the change in that from the perfect film, in eV", "rows": ["O 137 (In2GaZn, was In2Ga2) 1.54 0.12 0.16", "Zn 67 (4 O) 2.00 0.21 -0.05", "O 146 (In2Zn, was In2GaZn) 2.24 -0.68 -0.23", "Zn 66 (4 O, was 5 O) 2.26 0.44 0.25", "O 140 (GaZn2) 2.87 -0.04 0.02", "In 15 (5 O) 2.99 0.26 0.16", "O 128 (GaZn2, was InGaZn2) 3.07 0.13 -0.56", "O 93 (In2Ga2) 3.11 0.22 -0.01", "O 90 (In2GaZn) 3.19 -0.27 -0.34", "O 135 (In3Zn, was In2Zn) 3.21 0.17 -0.15", "O 99 (InGa2) 3.22 0.21 -0.06", "Ga 55 (6 O) 3.29 0.05 0.20", "O 159 (Ga2Zn2) 3.40 0.61 -0.04", "O 138 (InGa3, was Ga3) 3.44 0.27 0.47", "Zn 68 (5 O) 3.92 0.32 -0.19", "O 74 (InGa2) 3.94 -0.27 -0.55"]}, "initial-state_shifts_in_r²SCAN_of_the_cell's_101_O": {"mean_change_from_the_perfect_film_of_the_12_within_4_Å_eV": -0.16, "greatest_eV": {"here": 0.81, "at_the_same_sites_in_the_perfect_film": 1.05}, "number_over_+0.8_eV": {"here": 2, "at_the_same_sites_in_the_perfect_film": 1}}, "rough_addition_to_the_shifts_beside_the_defect_if_it_were_alone,_with_no_background_or_free_carriers,_as_a_point_charge_in_the_film's_calculated_static_permittivity_eV": 0.4, "mean_seconds_for_one_hole_on_16_vCPUs,_with_the_last_two_starting_from_r²SCAN's_orbitals": {"the start in PBEsol": 314, "r²SCAN": 512, "LAK": 616, "HSE06": 4208}, "run_times": ["r²SCAN ground state, with core levels and field gradients, in VASP, 2 runs (173 to 174 atoms): 503 to 665 s each on 16 vCPUs (AMD EPYC, Intel Xeon).", "single points with a core hole in r²SCAN, then LAK, then HSE06, in VASP, 2 runs (173 atoms): 4,447 to 6,859 s each on 16 vCPUs (AMD EPYC).", "LAK ground state, with core levels and field gradients, in VASP (173 atoms): 734 s on 16 vCPUs (AMD EPYC).", "HSE06 ground state, with core levels and field gradients, in VASP (173 atoms): 3,406 s on 16 vCPUs (AMD EPYC)."]}